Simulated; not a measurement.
{"formula": "Na2CdBr2Cl2", "space_group": "Cmmm", "property": "effective masses", "method": {"name": "r²SCAN+rVV10 without spin–orbit coupling or phonons, as the bare bands' conductivity masses, averaged over each edge's carriers at 300 K", "program": "The DFT code and BoltzTraP2 26.3.1", "known_error": "In our tests against HSE06 with spin–orbit coupling, r²SCAN's mean masses were 8% off for the electrons of 12 semiconductors and 13% off for the holes of nine, which were mostly too light."}, "notes": ["A carrier's mass is the harmonic mean over directions.", "The distance to the next band is the least at one k-point, among the states within 0.1 eV of the edge.", "Values are capped at 50 mₑ. A heavier mass is only rough, and the interpolation's noise can make it far too light.", "Coordinates of k are in the reciprocal axes of the conventional cell.", "The remaining notes are on the crystal's structure and ground state.", "The gap of a halide in r²SCAN+rVV10 is typically 25 to 35% too narrow, by our tests."], "values": {"electron_mass_mₑ": 0.39, "electron_masses_by_direction_mₑ": {"along c": 0.35, "along a": 0.36, "along b": 0.48}, "electron_density_of_states_mass_mₑ": 0.38, "effective_density_of_conduction_states_at_300_K_per_cm3": 6e+18, "conduction_bottom_at": "Γ", "distance_to_the_next_conduction_band_eV": 2.36, "hole_mass_mₑ": 1.2, "hole_masses_by_direction_mₑ": {"along a": 0.56, "along c": 1.3, "along b": "over 50"}, "hole_density_of_states_mass_mₑ": 4.0, "effective_density_of_valence_states_at_300_K_per_cm3": 2e+20, "valence_top_at": "zone-boundary point k = (0, 1, 0.5)", "distance_to_the_next_valence_band_eV": 0.47}, "structure": {"cell": {"a": 7.787, "b": 11.749, "c": 3.936}, "sites": [["Na", "4e", 0.25, 0.25, 0], ["Cd", "2c", 0.5, 0, 0.5], ["Br", "4g", 0.2498, 0, 0], ["Cl", "4j", 0, 0.2723, 0.5]], "relaxed_in": "r²SCAN+rVV10", "starting_structure": "a calculated one, made by putting other elements into a structure from the Materials Project or the Crystallography Open Database and relaxing it with the learned potential PET-OMat"}, "ground_state": {"method": "r²SCAN+rVV10", "program": "dft", "energy_above_hull_meV_per_atom": 10, "magnetic_order": "none"}, "notes_on_the_results": {"notes": ["Holes, whose edge lies at the zone-boundary point k = (0, 1, 0.5): 0.56 mₑ along a, 1.29 along c and 3400 along b, with a harmonic mean of 1.18. Their density-of-states mass, with all bands and valleys, is 3.98 mₑ. At the edge's own wavevector, the next band lies 0.62 eV lower. Among the states within 0.1 eV of the edge, that vertical distance falls to about 0.47 eV.", "The remaining notes are on the crystal's structure and ground state.", "The crystal's relaxation began in space group Pbam with 14 atoms in the primitive cell, and ended within 0.03 Å of the higher symmetry of space group Cmmm."]}, "run_times": {"this_property": ["r²SCAN+rVV10 single point with band energies, 3 runs (7 atoms, 54 k-points): from 5 s (bands at 1 k-point) to 14 s (bands at 48 k-points) on 4 vCPUs (Intel Xeon), summing to 32 s.", "r²SCAN+rVV10 single point with band energies, 4 runs (7 atoms, 54 k-points): from 7 s (bands at 320 k-points) to 13 s (bands at 248 k-points) on 16 vCPUs (Intel Xeon), summing to 36 s.", "BoltzTraP2, band interpolation and Boltzmann transport (7 atoms, 2 bands, 601 irreducible k-points): 19 s on 4 vCPUs (AMD EPYC).", "Together these used 13 vCPU-minutes."]}}